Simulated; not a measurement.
{"formula": "CaVF4", "space_group": "I4_1md", "property": "Bader charges", "method": {"name": "r²SCAN+U (U = 1 eV on V), with Bader's analysis of the density", "program": "our DFT code", "known_error": "In our tests on over 100 crystals, our DFT code's and VASP's mean charges of an element differed by 0.01 e in the median, and by about 0.3 e at most, in perchlorates, where our DFT code's match a calculation with all the electrons."}, "notes": ["A Bader charge is not an oxidation state: in a salt it's usually smaller, and in an alloy it also counts how the atoms share the space.", "Our own script averages the atoms' charges, and gives any maximum of the density on a bond between two like atoms of a non-metal or metalloid to those atoms.", "The remaining notes are on the crystal's structure and ground state.", "In our tests on five chlorides and bromides, the gap in r²SCAN with a U was up to 1.5 eV too narrow. We have tested no fluoride, whose gap may be several eV too narrow.", "r²SCAN+U can choose the wrong magnetic order, or give one to a crystal that really has none."], "caution": "The crystal's structure or ground state is in some doubt; see the notes after the results.", "structure": {"cell": {"a": 7.058, "c": 6.789}, "sites": [["Ca", "4a", 0, 0, 0], ["V", "4a", 0, 0, 0.4988], ["F", "8b", 0, 0.1893, 0.2655], ["F", "8b", 0, 0.1988, 0.736]], "relaxed_in": "r²SCAN+U (U = 1 eV on V)", "starting_structure": "a calculated one from the Alexandria database"}, "values": {"mean_charges_e": {"Ca": 1.68, "V": 1.63, "F": -0.83}, "mean_basin_volumes_Å3": {"Ca": 11.7, "V": 10.9, "F": 15.5}}, "ground_state": {"method": "r²SCAN+U", "program": "our DFT code", "energy_above_hull_meV_per_atom": 55, "magnetic_order": "ferromagnetic", "kind_of_order_is_decided_in_this_method": false}, "notes_on_the_results": {"notes": ["The remaining notes are on the crystal's structure and ground state.", "The crystal's relaxation began in space group Fdd2 with 12 atoms in the primitive cell, and ended within 0.03 Å of the higher symmetry of space group I4_1md.", "The magnetic order is undecided, since the lowest states are too close to rank with confidence.", "The gap depends on the order: in r²SCAN+U and on the same k-points, another state, with opposed spins and no net moment, has a gap that is 0.20 eV wider."]}, "run_times": {"this_property": ["Our DFT code, r²SCAN+U single point with Bader charges (12 atoms, 6×6×6 k-mesh, spin-polarised): 81 s on 4 vCPUs (AMD EPYC)."]}}